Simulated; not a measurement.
{"formula": "Ba2Cu2Al", "space_group": "R-3m", "property": "optical response and colour of a metal", "method": {"name": "r²SCAN+rVV10", "program": "dft", "known_error": "In our tests on 21 metals, its reflectance near 633 nm missed the measured one by 4 percentage points in the median, but by 19 to 28 in copper, TiN and AuAl₂, and in an earlier test by 38 in VN."}, "notes": ["The spectrum is that of independent particles, without local fields or spin–orbit coupling. The free electrons' damping isn't calculated, but taken as 0.1 eV. The transitions between bands are smeared by 0.1 eV, and their lifetimes, which would smooth peaks and dips, are left out.", "r²SCAN+rVV10 puts the filled d bands of Cu too high, so any transitions from them begin too low, in a true metal by some tenths of an eV. Local fields would change ε most for light polarised perpendicular to its layers."], "caution": "Some of these results are doubtful; see the notes after them.", "structure": {"cell": {"a": 4.308, "c": 28.463}, "sites": [["Ba", "6c", 0, 0, 0.4284], ["Cu", "6c", 0, 0, 0.3205], ["Al", "3a", 0, 0, 0]], "relaxed_in": "r²SCAN+rVV10", "starting_structure": "a calculated one from the Alexandria database"}, "values": {"unscreened_plasma_energy_of_free_electrons_eV": null, "reflectance_percent": null, "colour_CIELAB": null}, "ground_state": {"method": "r²SCAN+rVV10", "program": "dft", "energy_above_hull_meV_per_atom": 2, "magnetic_order": "ferromagnetic", "kind_of_order_is_decided_in_this_method": false}, "notes_on_the_results": {"notes": ["The DFT code's run for the spectrum lost most of the crystal's weak moments, so these figures aren't those of its magnetic state. They aren't given as values.", "The free electrons' plasma energy is 3.73 eV (4.3 across c and 2.4 along c). The plasmon is given for light polarised across c, where the crystal conducts best. That polarisation's ε₁ first rises through zero at 3.64 eV, but with an ε₂ of 4.3 that is too damped to count as a plasmon. With such a loss a zero counts only if its width is under a fifth of its energy, and this one's width is 1.81 eV. The lowest zero that is sharp, or has little loss, is the plasmon at 7.90 eV. By axis, the lowest plasmons are: 7.90 eV (a zero at 3.64 eV is too damped) across c and none under 8 eV (a zero at 1.39 eV is too damped) along c.", "The transitions between bands give a mean ε₂ of 48 at 0.5 eV, 21 at 1 eV, 9.5 at 2 eV, 5.8 at 3 eV and 3.2 at 5 eV. Up to 8 eV, it has a local peak of 6.6 at 4.0 eV. For light polarised across c, their ε₂ is already over 1 at 0.3 eV, the lowest energy that is looked at, so no onset is given. A clear window, in which it stays under 1 just above the plasmon, is looked for only where the plasmon lies under 5 eV.", "At 633 nm (1.96 eV) the mean ε is −2.4 + 9.4i, so that −ε₁/ε₂ is 0.26, and a flat surface reflects 51%, as a mean over polarisations. By axis, ε is −6.0 + 9.3i across c and 4.7 + 9.5i along c. By axis it reflects 58% across c and 35% along c, a contrast of 23 points.", "It reflects 48% at 450 nm, 51% at 550 nm and 51% at 650 nm. In daylight that is a lightness L* of 76, with a* = 0 (red is positive and green negative) and b* = 4 (yellow is positive and blue negative), for a chroma of 4.", "An opaque piece absorbs 43% of sunlight (AM1.5G), and a free film 10 nm thick, with its ε averaged over directions, would pass 44% of daylight.", "A sphere of it in water, far smaller than the wavelength, has a cross-section for absorption, in μm² for each μm³, of 33 from 400 to 700 nm and 8.7 from 700 to 1350 nm, as means over photon energy. Between 0.5 and 5 eV its most prominent peak is at 3.39 eV, where it is 60 and ε is −1.4 + 4.1i for the polarisation that absorbs most. By 5 eV it has risen further, to 127. The sphere's plasmon needs ε₁ near −3.5 and a small ε₂.", "From 800 to 2500 nm the transitions between bands give a mean ε₂ of 25. Within that range their ε₂ is 48 at 0.5 eV, 34 at 0.75 eV, 21 at 1 eV, 15 at 1.25 eV and 13 at 1.5 eV.", "From 1.40 eV to 3.24 eV, ε₁ is negative for one polarisation and positive for another, and that is the widest of several such stretches. But to count as hyperbolic it has to be larger in size than ε₂ in both, and no such range is 0.05 eV wide. Within that stretch it comes nearest at 1.92 eV, where ε is −6.3 + 9.1i across c and 4.5 + 8.9i along c.", "The remaining notes are on the crystal's structure and ground state.", "The magnetic order is undecided, since no order with opposed spins was tried. DFT often gives a metal weak moments that the real one lacks, so this one's may not be real."]}, "run_times": {"this_property": ["r²SCAN+rVV10 single point with independent-particle optics (5 atoms, 722 k-points, 52 empty bands, k·p interpolation between the k-points, spin-polarised): 12 min on 16 vCPUs (AMD EPYC)."]}}